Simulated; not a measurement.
{"formula": "Sr8AuBi5", "space_group": "I-4", "property": "Bader charges", "method": {"name": "r²SCAN+rVV10, with Bader's analysis of the density", "program": "our DFT code", "known_error": "In our tests on over 100 crystals, our DFT code's and VASP's mean charges of an element differed by 0.01 e in the median, and by about 0.3 e at most, in perchlorates, where our DFT code's match a calculation with all the electrons."}, "notes": ["A Bader charge is not an oxidation state: in a salt it's usually smaller, and in an alloy it also counts how the atoms share the space.", "Our own script averages the atoms' charges, and gives any maximum of the density on a bond between two like atoms of a non-metal or metalloid to those atoms.", "The values leave out spin–orbit coupling.", "The remaining notes are on the crystal's structure and ground state.", "The ground state's two gaps alone don't show whether spin–orbit coupling has inverted the bands.", "Without spin–orbit coupling, the gap in r²SCAN+rVV10 of a compound of Pb, Bi or Po can be far wider than the real one, as it is in PbTe and Bi₂Te₃.", "With spin–orbit coupling a gap in r²SCAN+rVV10 is usually too narrow, unless the bands are inverted, so it needn't be nearer the real one than the gap without."], "structure": {"cell": {"a": 10.045, "c": 10.064}, "sites": [["Sr", "8g", 0.0707, 0.3257, 0.9515], ["Sr", "8g", 0.0759, 0.1817, 0.3135], ["Au", "2a", 0, 0, 0], ["Bi", "2c", 0, 0.5, 0.25], ["Bi", "8g", 0.1305, 0.2505, 0.6323]], "relaxed_in": "r²SCAN+rVV10", "starting_structure": "a calculated one from the Alexandria database"}, "values": {"mean_charges_e": {"Sr": 1.36, "Au": -1.14, "Bi": -1.95}, "mean_basin_volumes_Å3": {"Sr": 22.1, "Au": 46.7, "Bi": 56.8}}, "ground_state": {"method": "r²SCAN+rVV10", "program": "our DFT code", "energy_above_hull_meV_per_atom": 26, "magnetic_order": "none"}, "run_times": {"this_property": ["Our DFT code, r²SCAN+rVV10 single point with Bader charges (14 atoms, 72 k-points): 48 s on 4 vCPUs (AMD EPYC)."]}}